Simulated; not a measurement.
{"formula": "Tl3AsO4", "space_group": "P6_3", "property": "Seebeck coefficient against doping and temperature", "of": {"carriers": "electrons"}, "method": {"name": "Boltzmann equation at a constant relaxation time, on r²SCAN's bands with spin–orbit coupling", "program": "The DFT code and BoltzTraP2 26.3.1", "known_error": "In our only tests with gaps over 1 eV in r²SCAN, on three oxides and TiCoSb, whose gaps reach 2.2 eV, it fell short of all 14 measured coefficients, typically by a third."}, "notes": ["BoltzTraP2 interpolated the bands from 173 k-points that symmetry leaves distinct, and misses further points near the edges by about 2 meV.", "Each mass is that of one parabolic band with as many electrons and the same conductivity or Seebeck coefficient.", "The values without an axis are for grains of all orientations side by side.", "While one sign of carrier conducts, the coefficient depends on how the relaxation time changes with energy, and not on its length. The second set of values has scattering in proportion to the density of states, which in doped crystals missed measurements by more, nearly always falling short, and sometimes had the wrong sign.", "The highest power factor is sought among the dopings of 10¹⁷ to 10²¹ per cm³ that give the coefficient the carriers' own sign, and leave the Fermi level within 0.5 eV of the gap.", "Doping only moves the Fermi level in the static crystal's bands, which is crude at 10²¹ per cm³. Phonon drag and polarons are left out, and whether the crystal can be so doped or so heated isn't calculated.", "The remaining notes are on the crystal's structure and ground state.", "The gap in r²SCAN is typically 20 to 30% too narrow, by our tests."], "structure": {"cell": {"a": 8.737, "c": 5.206}, "sites": [["Tl", "6c", 0.089, 0.3623, 0], ["As", "2b", "1/3", "2/3", 0.4849], ["O", "2b", "1/3", "2/3", 0.1552], ["O", "6c", 0.1249, 0.5253, 0.5853]], "relaxed_in": "r²SCAN", "starting_structure": "a calculated one from the Materials Project"}, "values": {"net_doping_per_cm3": [1e+18, 1e+19, 1e+20, 1e+21], "seebeck_coefficient_microvolt_per_K": {"300 K": [-430, -253, -167, -66], "600 K": [-638, -443, -267, -112], "900 K": [-712, -514, -321, -142]}, "seebeck_coefficient_with_scattering_by_density_of_states_microvolt_per_K": {"300 K": [-329, -143, 4, -42], "600 K": [-469, -273, -100, -62], "900 K": [-565, -368, -184, -91]}, "seebeck_coefficient_by_axis_microvolt_per_K": {"a": {"300 K": [-416, -236, -142, -56], "600 K": [-609, -414, -242, -101], "900 K": [-691, -494, -303, -133]}, "c": {"300 K": [-461, -290, -205, -74], "600 K": [-676, -480, -296, -120], "900 K": [-733, -535, -339, -148]}}, "conductivity_over_relaxation_time_1e18_per_ohm_m_s": {"300 K": [0.062, 0.6, 4.8, 33], "600 K": [0.042, 0.42, 3.9, 30], "900 K": [0.034, 0.34, 3.3, 28]}, "conductivity_over_relaxation_time_by_axis_1e18_per_ohm_m_s": {"a": {"300 K": [0.065, 0.62, 4.4, 23], "600 K": [0.036, 0.35, 3.1, 21], "900 K": [0.026, 0.26, 2.4, 19]}, "c": {"300 K": [0.056, 0.56, 5.7, 54], "600 K": [0.054, 0.54, 5.3, 50], "900 K": [0.05, 0.5, 5.0, 46]}}, "fermi_level_above_the_conduction_band_bottom_eV": {"300 K": [-0.05, 0.02, 0.1, 0.22], "600 K": [-0.21, -0.09, 0.04, 0.21], "900 K": [-0.4, -0.22, -0.04, 0.19]}, "conductivity_mass_in_electron_masses": {"300 K": [0.45, 0.47, 0.59, 0.85], "600 K": [0.67, 0.68, 0.73, 0.93], "900 K": [0.83, 0.83, 0.86, 1.0]}, "seebeck_mass_in_electron_masses": {"300 K": [0.61, 0.7, 1.5, 2.3], "600 K": [1.5, 1.6, 1.8, 2.1], "900 K": [1.8, 1.8, 1.9, 1.9]}, "highest_power_factor_over_relaxation_time_1e10_W_per_m_K2_s": {"300 K": 21, "600 K": 42, "900 K": 58}, "doping_at_that_power_factor_per_cm3": {"300 K": 4e+20, "600 K": 5e+20, "900 K": 7e+20}, "seebeck_coefficient_at_that_power_factor_microvolt_per_K": {"300 K": -113, "600 K": -156, "900 K": -171}, "gap_of_these_bands_eV": 2.79}, "ground_state": {"method": "r²SCAN", "program": "dft", "energy_above_hull_meV_per_atom": 0, "magnetic_order": "none"}, "notes_on_the_results": {"notes": ["The bands have a gap of 2.79 eV, against a gap of 2.88 eV without spin–orbit coupling.", "Within 0.3 eV of their bottom, the conduction bands have minima at Γ (one valley), at a point near k = (0.5, 0, 0.36) (6 valleys, in one spin–orbit branch, 0.11 eV higher), at a point near k = (0.5, 0, 0.36) (6 valleys, in one spin–orbit branch, 0.13 eV higher) and at H (2 valleys, 0.24 eV higher). Here k is in the reciprocal axes of the conventional cell. Valleys with a barrier of under 15 meV between them count as one. Where the coupling parts the spins, a valley that is named for a point may lie beside it."]}, "run_times": {"this_property": ["r²SCAN+SOC single point with band energies, 3 runs (16 atoms, 45 k-points): from 18 s (bands at 20 k-points) to 90 s (bands at 144 k-points) on 16 vCPUs (AMD EPYC), summing to 2.4 min.", "BoltzTraP2, band interpolation and Boltzmann transport (16 atoms, 20 bands, 173 irreducible k-points): 5 s on 4 vCPUs (AMD EPYC).", "BoltzTraP2, band interpolation and search for valleys (16 atoms, 20 bands, 173 irreducible k-points): 3 s on 4 vCPUs (AMD EPYC).", "Together these used 39 vCPU-minutes."]}}